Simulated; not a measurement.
{"formula": "Co2PdPt3", "space_group": "P4/mmm", "property": "magnetic ground state among collinear orders", "method": {"name": "r²SCAN", "program": "dft", "known_error": "On metals of V to Ni other than oxides and halides in our tests, it told rightly whether a magnet has a net moment or is an antiferromagnet in 82 of 96, made strong magnets' net moments 14% too large on average, and gave moments to 13 of 22 that have no magnetic order. Its competing phases and elements may have used one too. Put on one zero, their energies agreed within 0.13 meV per atom in nine of ten, but about one magnetic run in fifty ended in another state."}, "notes": ["The moments are spins alone, and a site's is that within a sphere whose radius is about 0.4 of its atom's shortest bond.", "A label such as Pt1 counts that element's sites, in the structure's order.", "The values with spin–orbit coupling rest on a further run, with no atom moved and the spins started along c. All the others leave it out.", "Moments that are too large can reverse the polarisation's sign, as they do in iron.", "r²SCAN puts the magnetic metals Cr, Fe and Co too low in energy beside many of their compounds, so one that has been made can seem unstable, most of all where that element is among its competing phases.", "In our tests r²SCAN made most magnetic metals' net moments too large, a few by over half. A weak moment can be several times too large, and even a large one may not be real."], "caution": "Some of these results are doubtful; see the notes after them.", "values": {"magnetic_order": "ferromagnetic", "kind_of_order_is_decided_in_this_method": true, "net_moment_μB_per_formula_unit": 5.62, "magnetisation_T": 0.79, "site_moments_μB": {"Co": 2.24, "Pd": 0.24, "Pt1": 0.41, "Pt2": 0.38}, "spin_polarisation_at_fermi_level_percent": -54, "with_spin_orbit": {"sizes_of_spin_moments_μB": {"Co": 2.21, "Pd": 0.19, "Pt": 0.37}, "net_spin_moment_μB_per_formula_unit": 5.44}, "without_it_on_the_same_k_points": {"sizes_of_spin_moments_μB": {"Co": 2.24, "Pd": 0.2, "Pt": 0.38}, "net_spin_moment_μB_per_formula_unit": 5.55}, "list_of_orders": [{"order": "parallel spins", "energy_meV_per_magnetic_atom": 0}, {"order": "spins opposed in none of the Co–Co pairs at 2.70 Å, none at 3.70 Å and all at 7.71 Å", "energy_meV_per_magnetic_atom": 17.4}, {"order": "spins opposed in none of the Co–Co pairs at 2.70 Å, all at 3.70 Å and none at 7.71 Å", "energy_meV_per_magnetic_atom": 30}, {"order": "spins opposed in none of the Co–Co pairs at 2.70 Å, all at 3.70 Å and all at 7.71 Å", "energy_meV_per_magnetic_atom": 31}, {"order": "spins opposed in all of the Co–Co pairs at 2.70 Å, all at 3.70 Å and none at 7.71 Å", "energy_meV_per_magnetic_atom": 147}]}, "structure": {"cell": {"a": 2.705, "c": 11.412}, "sites": [["Co", "2g", 0, 0, 0.3378], ["Pd", "1a", 0, 0, 0], ["Pt", "1d", 0.5, 0.5, 0.5], ["Pt", "2h", 0.5, 0.5, 0.1821]], "relaxed_in": "r²SCAN", "starting_structure": "a calculated one from the Alexandria database"}, "ground_state": {"method": "r²SCAN", "program": "dft", "energy_above_hull_meV_per_atom": 1}, "notes_on_the_results": {"notes": ["By their coarse meshes of k-points, the list's energies can be several meV off.", "The polarisation is averaged over about 0.1 eV, and is negative since it favours the minority spin.", "This is the lowest state found from 16 collinear starts. The list's distances and energies, per Co, are from rougher runs with fewer k-points, on the structure relaxed from parallel spins. With the two compared states relaxed and with the full k-points, the best other state lies 13.0 meV per Co higher. The list leaves out further states, from +78 up."]}}